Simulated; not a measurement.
{"material": "amorphous SiO₂/largely crystalline HfO₂ with an oxide layer of 75% Ag and 25% Mg", "family": "dipole layers between amorphous silica and largely crystalline hafnia", "design": {"dopant": "Mg", "codopant": "Ag", "share": 75}, "added_cations_1e14_per_cm2": {"Ag": 5.44, "Mg": 1.81}, "method": "Learned potentials made this structure. NEP89 quenched the two films, and PET-MAD relaxed them, and then, with every mass set to 25 u, melted the middle of the stack at 5000 K, held it at 3200 K for 4.5 ps, cooled it to 1400 K in 9 ps and then to 100 K, and relaxed it. r²SCAN at 500 eV (PAW, Γ point, dipole correction) then relaxed it for up to 12 steps, towards 0.12 eV/Å. Atoms tagged 0 stayed where the potentials put them, and those tagged 2 moved as one body. The undoped stacks' and crystalline oxides' values were calculated beforehand in the DFT code, with the same PAW files. A threshold shift is the vacuum step of a blank, which is the same stack with a layer of HfO₂, less this stack's.", "check_against_measurements": "This method missed its check: for six elements, differences between mean shifts were 0.32 V off, where 0.25 was allowed and predicting no change gives 0.44. That supports a large change's direction, and not its size. The other quantities are unchecked. No measured shift was compared for Ag.", "limits": "There is no silicon channel, gate metal or fixed charge, and the layer was put at the interface by hand. The potentials have no explicit long-range electrostatics. PET-MAD's energies favour large dipoles more than r²SCAN's do, so it probably exaggerates differences between layers. The slab's free faces can set its gap. The melt's height is fixed by an assumed volume for each oxide, which the added thickness mostly repeats.", "note": "This is one small glass. Its step scatters from glass to glass by 0.6 to 1.2 V, depending on the layer, so only the mean of many is a prediction. A state's shares are as the DFT code divides it among the atoms, and another division would give other shares.", "zero_of_the_shifts": "The blank only adds HfO₂ to HfO₂, which should shift nothing, yet its vacuum step lies 0.26 ± 0.05 V from that of the stack with no layer, for an unknown cause. So the zero of these shifts is unsure by about that much, and those from the blank were mostly more negative than the measured ones.", "threshold_shift_of_all_cells_V": {"mean": -0.831, "standard_error": 0.078, "cells": 123, "mean_from_the_stack_with_no_layer": -0.569}, "r2SCAN": {"vacuum_step_hafnia_less_silica_eV": -0.509, "slab_gap_eV": 2.482, "highest_filled_state_shares": {"O": 0.51, "Si": 0.01, "Hf": 0.02, "Ag": 0.45, "Mg": 0.0}, "lowest_empty_state_shares": {"O": 0.4, "Si": 0.03, "Hf": 0.02, "Ag": 0.54, "Mg": 0.01}, "threshold_shift_V": -1.075, "largest_force_left_eV_per_angstrom": 0.329, "dopants": {"Ag": {"effective_coordination_number": 2.92, "oxygen_bond_angstrom": 2.284, "share_of_its_oxygens_on_Si": 0.67, "share_of_its_oxygens_on_Hf": 0.6}, "Mg": {"effective_coordination_number": 3.82, "oxygen_bond_angstrom": 2.023, "share_of_its_oxygens_on_Si": 0.75, "share_of_its_oxygens_on_Hf": 0.5}}, "Si_O_Si_bridges": 42, "oxygens_on_one_Si": 12, "O_O_bonds": 0}, "structure_from_the_learned_potentials": {"cell_angstrom": [10.5, 10.5, 28.0], "elements": "O O Si O O O O Si O O O Si O O O Si O Si Si O O O O O O O Si O Si Si O O O Si O O Si O Si O Si O O O O Si O O Si O Si O O O O Si O O Si O O Si Si O O Si Si O Si Si O O O Hf O Hf O Hf Hf Hf Hf Hf O O O O O Hf O O O O O O O Hf O Hf O Hf O Hf O O Hf O Hf O Hf O O O Hf O O O O Hf O O O O O Hf O Hf Hf O O O Hf O Hf O O O O Hf O Hf O O O O O Ag Mg Ag O Ag Ag O O Ag Mg O Ag", "tags": "0111011001111001111101001101100101010000011001100000110001111011000011011112221212222212111212112221222111221211112221221212112112111111222221211111111111111", "positions_angstrom": [[8.967, 6.445, 8.058], [2.181, 0.521, 11.854], [0.356, 4.71, 11.264], [5.135, 6.686, 9.697], [9.405, 0.626, 7.945], [9.12, 7.864, 12.287], [9.464, 4.717, 10.268], [9.169, 3.607, 6.19], [5.308, 5.463, 5.231], [5.526, 3.303, 15.058], [7.68, 10.01, 12.793], [7.685, 8.361, 12.886], [1.066, 8.695, 11.465], [7.286, 8.563, 7.822], [1.901, 3.538, 7.471], [1.083, 3.319, 13.694], [8.535, 0.299, 10.411], [2.051, 4.379, 8.881], [9.635, 10.395, 9.341], [2.825, 9.578, 9.65], [4.008, 9.13, 7.311], [3.632, 4.705, 9.01], [6.119, 5.39, 7.663], [0.86, 5.498, 8.732], [4.152, 2.11, 11.175], [7.795, 3.08, 16.495], [3.455, 10.267, 8.307], [6.355, 5.314, 16.731], [1.676, 9.99, 10.724], [6.698, 5.622, 6.112], [3.082, 10.198, 5.149], [0.566, 0.311, 9.904], [2.336, 0.606, 7.483], [7.533, 0.643, 11.625], [7.866, 4.524, 5.764], [0.041, 3.703, 12.474], [9.377, 0.523, 6.318], [7.292, 7.122, 5.756], [1.704, 3.716, 5.869], [3.676, 7.601, 5.016], [1.979, 0.696, 5.888], [0.563, 1.948, 14.373], [6.321, 7.864, 11.98], [3.804, 6.419, 7.195], [4.608, 0.813, 8.829], [6.297, 3.699, 16.407], [6.331, 2.698, 9.716], [8.884, 2.026, 5.865], [8.414, 7.812, 8.733], [9.402, 3.874, 7.775], [4.685, 5.792, 8.387], [0.396, 0.261, 5.74], [1.56, 3.951, 10.402], [5.443, 3.194, 17.737], [2.661, 4.949, 5.306], [9.754, 5.168, 8.68], [0.123, 4.007, 5.507], [0.601, 6.2, 11.888], [3.248, 1.627, 12.424], [6.614, 5.262, 11.461], [7.691, 7.232, 10.028], [7.172, 8.71, 6.188], [0.233, 7.718, 12.48], [6.037, 0.403, 11.015], [8.358, 9.813, 5.819], [4.127, 9.036, 5.695], [3.829, 6.07, 5.613], [2.122, 2.226, 5.312], [6.37, 6.703, 10.785], [5.294, 1.577, 10.108], [5.762, 9.239, 5.522], [9.631, 8.788, 9.083], [7.402, 7.904, 14.348], [0.338, 5.308, 16.352], [1.436, 10.01, 16.775], [3.842, 9.412, 21.45], [0.34, 5.531, 22.93], [2.089, 1.576, 22.553], [2.214, 6.674, 18.71], [7.337, 4.168, 21.46], [5.677, 5.31, 18.764], [2.09, 6.828, 22.558], [9.08, 5.578, 20.978], [7.342, 7.976, 22.984], [9.078, 0.328, 20.966], [0.34, 7.974, 22.98], [3.582, 9.255, 19.218], [0.339, 4.165, 21.455], [6.953, 6.918, 18.958], [1.348, 7.238, 16.944], [7.264, 9.476, 19.405], [5.592, 8.298, 21.169], [7.797, 2.131, 12.18], [2.088, 5.577, 20.974], [0.638, 8.197, 14.005], [10.455, 8.505, 16.084], [7.337, 2.723, 22.982], [7.339, 9.414, 21.45], [9.086, 3.052, 21.166], [9.047, 6.831, 19.116], [9.089, 8.298, 21.166], [0.338, 9.413, 21.451], [7.334, 0.281, 22.924], [0.352, 3.637, 19.413], [5.606, 8.583, 18.45], [10.327, 3.358, 16.644], [9.085, 1.578, 22.552], [5.588, 3.052, 21.168], [2.23, 0.087, 18.683], [5.591, 5.58, 20.976], [10.057, 1.437, 18.15], [1.162, 4.601, 14.666], [8.984, 3.241, 18.306], [0.447, 9.835, 19.393], [3.841, 0.278, 22.923], [2.091, 3.049, 21.163], [0.34, 2.721, 22.975], [9.014, 10.38, 18.832], [5.587, 0.329, 20.964], [3.84, 7.973, 22.98], [7.354, 4.22, 19.37], [2.09, 8.298, 21.166], [5.358, 0.117, 17.773], [5.591, 6.827, 22.562], [2.542, 2.949, 13.049], [0.366, 1.352, 16.266], [5.587, 1.574, 22.553], [6.155, 8.272, 16.677], [3.844, 4.377, 19.411], [0.331, 0.281, 22.922], [5.622, 1.535, 18.994], [7.678, 1.585, 18.865], [2.237, 3.272, 18.803], [2.121, 1.884, 17.306], [9.235, 8.488, 17.844], [9.508, 10.36, 15.903], [7.336, 5.531, 22.94], [9.088, 6.829, 22.562], [3.836, 2.721, 22.982], [3.84, 4.165, 21.457], [2.086, 0.326, 20.97], [1.97, 4.965, 17.694], [3.839, 5.531, 22.932], [4.301, 6.878, 18.549], [9.498, 6.722, 15.739], [2.237, 9.838, 14.216], [7.393, 6.914, 15.982], [5.918, 4.399, 13.305], [3.524, 1.655, 19.299], [3.853, 1.787, 15.752], [7.263, 10.033, 15.841], [0.472, 7.041, 19.515], [3.95, 0.781, 13.643], [4.919, 9.491, 12.836], [7.543, 3.627, 10.859], [9.346, 5.319, 17.925], [8.053, 2.354, 14.368]]}, "structure_after_r2SCAN": {"cell_angstrom": [10.5, 10.5, 28.0], "elements": "O O Si O O O O Si O O O Si O O O Si O Si Si O O O O O O O Si O Si Si O O O Si O O Si O Si O Si O O O O Si O O Si O Si O O O O Si O O Si O O Si Si O O Si Si O Si Si O O O Hf O Hf O Hf Hf Hf Hf Hf O O O O O Hf O O O O O O O Hf O Hf O Hf O Hf O O Hf O Hf O Hf O O O Hf O O O O Hf O O O O O Hf O Hf Hf O O O Hf O Hf O O O O Hf O Hf O O O O O Ag Mg Ag O Ag Ag O O Ag Mg O Ag", "tags": "0111011001111001111101001101100101010000011001100000110001111011000011011112221212222212111212112221222111221211112221221212112112111111222221211111111111111", "positions_angstrom": [[8.967, 6.445, 8.058], [2.232, 0.133, 11.904], [0.335, 4.505, 11.22], [5.141, 6.667, 9.722], [9.405, 0.626, 7.945], [9.117, 7.655, 12.146], [9.45, 4.643, 10.232], [9.169, 3.607, 6.19], [5.308, 5.463, 5.231], [5.189, 3.0, 14.641], [7.768, 9.892, 12.697], [7.815, 8.267, 12.887], [1.046, 8.414, 11.297], [7.286, 8.563, 7.822], [1.901, 3.538, 7.471], [0.897, 2.866, 13.553], [8.469, 0.14, 10.286], [2.047, 4.368, 8.869], [9.663, 10.33, 9.303], [2.811, 9.487, 9.583], [4.008, 9.13, 7.311], [3.62, 4.72, 9.012], [6.119, 5.39, 7.663], [0.86, 5.498, 8.732], [4.074, 1.926, 11.186], [7.408, 2.607, 16.18], [3.455, 10.267, 8.307], [6.029, 4.879, 16.402], [1.663, 9.769, 10.689], [6.698, 5.622, 6.112], [3.082, 10.198, 5.149], [0.562, 0.206, 9.968], [2.336, 0.606, 7.483], [7.542, 0.517, 11.538], [7.866, 4.524, 5.764], [-0.041, 3.392, 12.305], [9.377, 0.523, 6.318], [7.292, 7.122, 5.756], [1.704, 3.716, 5.869], [3.676, 7.601, 5.016], [1.979, 0.696, 5.888], [0.266, 1.491, 14.118], [6.398, 7.662, 12.148], [3.804, 6.419, 7.195], [4.608, 0.813, 8.829], [5.942, 3.286, 16.023], [6.262, 2.661, 9.761], [8.884, 2.026, 5.865], [8.414, 7.812, 8.733], [9.402, 3.874, 7.775], [4.685, 5.792, 8.387], [0.396, 0.261, 5.74], [1.539, 3.817, 10.325], [5.038, 2.697, 17.292], [2.661, 4.949, 5.306], [9.754, 5.168, 8.68], [0.123, 4.007, 5.507], [0.612, 5.952, 11.888], [3.245, 1.299, 12.419], [6.664, 5.168, 11.356], [7.654, 7.292, 10.028], [7.172, 8.71, 6.188], [0.226, 7.488, 12.362], [6.02, 0.304, 11.013], [8.358, 9.813, 5.819], [4.127, 9.036, 5.695], [3.829, 6.07, 5.613], [2.122, 2.226, 5.312], [6.398, 6.644, 10.795], [5.271, 1.502, 10.145], [5.762, 9.239, 5.522], [9.69, 8.736, 8.988], [7.812, 8.004, 14.461], [-0.0, 4.826, 16.128], [1.022, 9.573, 16.395], [3.408, 8.847, 21.055], [-0.093, 4.966, 22.535], [1.656, 1.01, 22.158], [1.761, 6.382, 18.424], [6.904, 3.603, 21.065], [5.231, 4.794, 18.383], [1.657, 6.263, 22.163], [8.647, 5.013, 20.583], [6.909, 7.411, 22.589], [8.644, -0.238, 20.572], [-0.094, 7.409, 22.585], [3.042, 8.65, 18.776], [-0.094, 3.6, 21.06], [6.5, 6.405, 18.616], [0.864, 6.84, 16.675], [6.864, 8.938, 18.989], [5.159, 7.733, 20.774], [7.874, 2.009, 12.027], [1.655, 5.012, 20.579], [0.532, 7.961, 13.878], [9.951, 8.001, 15.718], [6.904, 2.158, 22.587], [6.906, 8.849, 21.055], [8.653, 2.487, 20.771], [8.588, 6.28, 18.798], [8.655, 7.733, 20.771], [-0.095, 8.848, 21.056], [6.901, -0.284, 22.529], [-0.08, 3.263, 19.042], [5.181, 8.031, 18.047], [9.904, 2.87, 16.343], [8.652, 1.012, 22.157], [5.154, 2.486, 20.773], [1.77, -0.394, 18.333], [5.158, 5.015, 20.581], [9.794, 1.008, 18.027], [0.995, 4.099, 14.568], [8.574, 2.728, 18.019], [-0.004, 9.219, 18.956], [3.408, -0.287, 22.528], [1.658, 2.483, 20.768], [-0.094, 2.156, 22.58], [8.589, 9.836, 18.273], [5.153, -0.237, 20.569], [3.407, 7.408, 22.585], [6.902, 3.652, 18.996], [1.656, 7.733, 20.771], [4.88, -0.395, 17.446], [5.158, 6.262, 22.168], [2.4, 2.536, 13.027], [-0.073, 0.917, 16.02], [5.154, 1.009, 22.158], [5.722, 7.752, 16.263], [3.495, 3.765, 19.036], [-0.102, -0.285, 22.528], [5.196, 1.069, 18.625], [7.256, 1.024, 18.402], [1.799, 2.828, 18.461], [1.702, 1.455, 16.972], [8.695, 7.785, 17.395], [8.977, 9.96, 16.08], [6.903, 4.966, 22.545], [8.655, 6.263, 22.167], [3.403, 2.155, 22.587], [3.406, 3.6, 21.062], [1.653, -0.24, 20.575], [1.607, 4.587, 17.477], [3.406, 4.965, 22.537], [3.889, 6.34, 18.19], [9.24, 6.115, 15.282], [2.361, 9.616, 14.524], [7.19, 6.549, 15.799], [5.735, 4.151, 13.002], [3.106, 1.12, 18.942], [3.453, 1.624, 15.565], [6.58, 9.874, 15.615], [-0.002, 6.513, 19.236], [4.046, 0.516, 13.6], [5.017, 9.213, 13.045], [7.599, 3.538, 10.778], [8.869, 4.827, 17.546], [7.973, 2.261, 14.147]]}, "run_times": ["melt and quench of 2 cells with the learned potential PET-MAD, 64 runs (157 atoms): 2,581 to 6,597 s each on 4 vCPUs (AMD EPYC, Intel Xeon).", "r²SCAN relaxation, 125 runs (157 atoms): 120 to 1,118 s each on 16 vCPUs (AMD EPYC, Intel Xeon).", "HSE06 single point, 4 runs (157 atoms): 373 to 488 s each on 16 vCPUs (AMD EPYC)."]}